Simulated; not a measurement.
{"formula": "YAl7N8", "space_group": "Cm", "property": "effective masses", "method": {"name": "r²SCAN without spin–orbit coupling or phonons, as the bare bands' conductivity masses, averaged over each edge's carriers at 300 K", "program": "The DFT code and BoltzTraP2 26.3.1", "known_error": "We have no test on bands as narrow as its holes', whose masses depend strongly on the functional, and whose real carriers often hop as small polarons, while in our tests the electrons' masses of 12 semiconductors were 8% off HSE06's."}, "notes": ["A carrier's mass is the harmonic mean over directions.", "The distance to the next band is the least at one k-point, among the states within 0.1 eV of the edge.", "The calculated cell is nearly 4 copies of a smaller one. That folds the bands, so the next band can be the same one, brought from another wavevector.", "The remaining notes are on the crystal's structure and ground state.", "The gap in r²SCAN is typically 20 to 30% too narrow, by our tests."], "structure": {"cell": {"a": 10.182, "b": 6.377, "c": 7.505, "beta": 132.21}, "sites": [["Y", "2a", 0, 0, 0], ["Al", "2a", 0.0957, 0, 0.6747], ["Al", "2a", 0.5066, 0, 0.017], ["Al", "2a", 0.5782, 0, 0.6701], ["Al", "4b", 0.2526, 0.2555, 0.5069], ["Al", "4b", 0.3453, 0.2474, 0.1841], ["N", "2a", 0.219, 0, 0.0078], ["N", "2a", 0.285, 0, 0.6752], ["N", "2a", 0.7011, 0, 0.0124], ["N", "2a", 0.7467, 0, 0.6391], ["N", "4b", 0.0348, 0.2706, 0.1953], ["N", "4b", 0.4445, 0.2547, 0.5126]], "relaxed_in": "r²SCAN", "starting_structure": "an ordered model of a disordered alloy, made by putting other elements into a structure from the Materials Project or the Crystallography Open Database and relaxing it with the learned potential PET-OMat"}, "values": {"electron_mass_mₑ": 0.31, "electron_masses_by_direction_mₑ": {"along b": 0.29, "at 16° from the normal to the ab plane": 0.3, "at 16° from a": 0.32}, "electron_density_of_states_mass_mₑ": 0.3, "effective_density_of_conduction_states_at_300_K_per_cm3": 4.1e+18, "distance_to_the_next_conduction_band_eV": 1.04, "hole_mass_mₑ": 6.3, "hole_masses_by_direction_mₑ": {"at 12° from the normal to the ab plane": 4.6, "along b": 5.3, "at 12° from a": 14}, "hole_density_of_states_mass_mₑ": 8.6, "effective_density_of_valence_states_at_300_K_per_cm3": 6.4e+20, "distance_to_the_next_valence_band_eV": 0.15}, "ground_state": {"method": "r²SCAN", "program": "dft", "energy_above_hull_meV_per_atom": 152, "magnetic_order": "none"}, "run_times": {"this_property": ["r²SCAN single point with band energies, 5 runs (16 atoms, 45 k-points): from 5 s (bands at 88 k-points) to 19 s (bands at 293 k-points) on 16 vCPUs (AMD EPYC), summing to 60 s.", "r²SCAN single point with band energies (16 atoms, 45 k-points, bands at 5 k-points): 7 s on 4 vCPUs (AMD EPYC).", "BoltzTraP2, band interpolation and Boltzmann transport (16 atoms, 4 bands, 478 irreducible k-points): 25 s on 4 vCPUs (Intel Xeon).", "Together these used 18 vCPU-minutes."]}}